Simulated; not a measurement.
{"formula": "Y3Mg", "space_group": "Immm", "property": "Bader charges", "method": {"name": "r²SCAN, with Bader's analysis of the density", "program": "our DFT code", "known_error": "In our tests on over 100 crystals, our DFT code's and VASP's mean charges of an element differed by 0.01 e in the median, and by about 0.3 e at most, in perchlorates, where our DFT code's match a calculation with all the electrons."}, "notes": ["A Bader charge is not an oxidation state: in a salt it's usually smaller, and in an alloy it also counts how the atoms share the space.", "Our own script averages the atoms' charges, and gives any maximum of the density on a bond between two like atoms of a non-metal or metalloid to those atoms.", "Electrons between the atoms, as in an electride, count as an atom's unless the density has a maximum there."], "caution": "Some of these results are doubtful; see the notes after them.", "values": {"mean_charges_e": {"Y": null, "Mg": -1.29}, "mean_basin_volumes_Å3": {"Y": 27.3, "Mg": 35.1}, "electrons_outside_the_atoms_per_formula_unit": null}, "structure": {"cell": {"a": 3.884, "b": 5.445, "c": 11.543}, "sites": [["Y", "2a", 0, 0, 0], ["Y", "4j", 0.5, 0, 0.2754], ["Mg", "2c", 0.5, 0.5, 0]], "relaxed_in": "r²SCAN", "starting_structure": "a calculated one from the Alexandria database"}, "ground_state": {"method": "r²SCAN", "program": "our DFT code", "energy_above_hull_meV_per_atom": 34, "magnetic_order": "none"}, "notes_on_the_results": {"notes": ["The density has maxima away from the nuclei, whose 0.53 electrons per formula unit belong to no atom.", "Some are so faint that a small change of the density could remove them. Y has +0.61 e with them and about +0.43 without, so its charge is not settled.", "The basins leave out 4% of the cell, where the density is under 0.001 electrons per bohr³ or belongs to no atom."]}, "run_times": {"this_property": ["Our DFT code, r²SCAN single point with Bader charges (4 atoms, 1,728 k-points): 24 s on 4 vCPUs (AMD EPYC)."]}}